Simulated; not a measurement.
{"formula": "AuZr6N4", "space_group": "Cmcm", "property": "relaxed structure and formation energy", "method": {"name": "r²SCAN", "program": "our DFT code", "known_error": "On compounds other than oxides and halides in our tests, it missed measured formation enthalpies by 0.06 eV per atom and volumes by 1.6% on average. Its competing phases and elements may have used any of our builds. Put on one zero, their energies agreed within 0.13 meV per atom in nine of ten, but about one magnetic run in fifty ended in another state."}, "notes": ["A learned potential took the relaxation's first steps, and DFT finished it. No distortion of lower symmetry was looked for, except any that an order of spins or orbitals brings, so the crystal may be unstable against one.", "The values with spin–orbit coupling rest on a further run, with no atom moved. All the others leave it out. In our tests on six compounds, our DFT code and VASP differed by 0.01 eV per atom on average in the coupling's effect on the formation energy.", "The hull is built from a list of measured and predicted phases of these elements, in the same method. Most of those were relaxed by a learned potential and then loosely by DFT, which in a few left the potential's cell as it was.", "In our tests the cohesive energies of 22 transition metals missed by 0.4 eV per atom on average, and a compound carries its elements' errors in proportion.", "The states at the Fermi level are averaged over about 0.1 eV.", "A label such as Zr1 counts that element's sites, in the structure's order.", "The formation energy is relative to fcc Au, ω-Zr (lower in r²SCAN than its usual form) and N₂ molecules.", "Our list of phases has no other structure of this formula, so none was compared."], "structure": {"cell": {"a": 3.331, "b": 11.124, "c": 17.317}, "sites": [["Au", "4c", 0, 0.1573, 0.25], ["Zr", "4a", 0, 0, 0], ["Zr", "4c", 0, 0.8552, 0.25], ["Zr", "8f", 0, 0.2777, 0.0785], ["Zr", "8f", 0, 0.4646, 0.6469], ["N", "8f", 0, 0.0951, 0.6204], ["N", "8f", 0, 0.3609, 0.5389]], "relaxed_in": "r²SCAN", "before_relaxation": {"source": "a calculated one from the Alexandria database", "space_group": "Cmcm", "cell": {"a": 3.349, "b": 11.207, "c": 17.421}, "sites": [["Au", "4c", 0, 0.1581, 0.25], ["Zr", "4a", 0, 0, 0], ["Zr", "4c", 0, 0.8559, 0.25], ["Zr", "8f", 0, 0.2774, 0.0781], ["Zr", "8f", 0, 0.4655, 0.6466], ["N", "8f", 0, 0.0954, 0.6207], ["N", "8f", 0, 0.3612, 0.539]]}}, "values": {"formation_energy_eV_per_atom": -1.556, "energy_above_hull_meV_per_atom": 32, "cohesive_energy_eV_per_atom": 6.71, "band_gap_eV": 0.0, "states_at_fermi_level_per_eV_per_atom": 0.38, "unenhanced_sommerfeld_coefficient_mJ_per_K2_per_mol_of_atoms": 0.89, "density_g_per_cm3": 8.28, "volume_Å3_per_atom": 14.58, "magnetic_order": "none", "formation_energy_with_spin_orbit_eV_per_atom": -1.567, "band_gap_with_spin_orbit_eV": 0.0, "states_at_fermi_level_with_spin_orbit_per_eV_per_atom": 0.37, "dimensions_of_bonding": 3, "is_polar": false, "nearest_neighbours_Å": {"Zr–N": 2.2, "Au–Zr": 2.76}, "neighbours": {"Au": "9 Zr (6 at 2.76 to 2.79 and 3 at 3.26 to 3.36 Å) and 2 Au at 3.33 Å", "Zr1": "6 N (2 at 2.34 and 4 at 2.37 Å) and 12 Zr at 3.07 to 3.38 Å [ZrN₆ octahedron]", "Zr2": "2 N at 2.31 Å (152° apart), 3 Au (2 at 2.76 and 1 at 3.36 Å) and 10 Zr (4 at 3.16, 2 at 3.33 and 4 at 3.51 Å)", "Zr3": "5 N (1 at 2.23, 2 at 2.30 and 2 at 2.37 Å), 12 Zr at 3.10 to 3.51 Å and 1 Au at 3.26 Å", "Zr4": "3 N (1 at 2.20 and 2 at 2.26 Å), 2 Au at 2.79 Å and 10 Zr at 3.07 to 3.57 Å", "N1 and N2": "6 Zr at 2.20 to 2.37 Å"}, "lowest_mixture_of_other_formulas": [{"formula": "ZrN", "space_group": "P6_3/mmc", "share_of_atoms": 0.545, "formation_energy_eV_per_atom": -1.953, "structure_is_from": "our own calculations"}, {"formula": "Zr3AuN", "space_group": "Cmcm", "share_of_atoms": 0.455, "formation_energy_eV_per_atom": -1.151, "structure_is_from": "Alexandria"}], "energy_above_that_mixture_meV_per_atom": 32}, "notes_on_the_results": {"notes": ["Through its 2 to 6 N, each Zr shares edges with 0 to 12 Zr, and corners with 6 to 10 Zr (Zr–N–Zr 88 to 180°). That count leaves out Au.", "The ZrN in the mixture lies 16 meV per atom below a measured form, which is in space group Fm-3m (COD 1538058).", "No lower state came from starting with parallel spins."]}, "run_times": {"relaxation_and_ground_state": ["The learned potential PET-MAD, first guess at the structure, which DFT may not use (22 atoms): 11 s on 4 vCPUs (AMD EPYC).", "Our DFT code, r²SCAN single point, 2 runs (22 atoms): 32 s (96 k-points, light settings) and 37 s (40 k-points, spin-polarised) on 4 vCPUs (Intel Xeon).", "Our DFT code, r²SCAN single point, 3 runs (22 atoms): from 11 s to 23 s (both of those: 96 k-points, spin-polarised, light settings) on 16 vCPUs, summing to 46 s.", "Our DFT code, r²SCAN relaxation, 2 runs (22 atoms, 5 steps): 17 s (160 k-points) and 22 s (300 k-points) on 16 vCPUs (AMD EPYC).", "Our DFT code, r²SCAN single point with band energies (22 atoms, 160 k-points, bands at 143 k-points): 27 s on 16 vCPUs (AMD EPYC).", "Our DFT code, r²SCAN single point with density of states (22 atoms, 54 k-points, 432-point k-mesh for the density of states): 16 s on 16 vCPUs (AMD EPYC).", "Our DFT code, r²SCAN+SOC single point with density of states (22 atoms, 54 k-points, 432-point k-mesh for the density of states): 57 s on 16 vCPUs (Intel Xeon).", "Together these used 55 vCPU-minutes."]}}